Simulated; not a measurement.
{"series": "elimination from an adsorbed fragment, as the crystal changes (reaction: SiH₂Cl* + H* → SiH₂* + HCl(g); face: (001)-2×1; cover of the other sites: H; site: neighbouring atoms of two dimers in one row)", "what_changes": "the crystal", "about": "These values are gathered from the members' own records, and the series may have further members that aren't given here. A pair of members is compared in the methods that have both. The methods disagree on it if two put it in opposite orders, each by more than any stated margin, and it's otherwise too close to tell if one is within that margin. Signs are counted likewise. A percentage is null where the mean size is within the margin. Agreement between methods doesn't show that they're right.", "quantities": [{"quantity": "the barrier from the lowest earlier minimum on the surface to the saddle, in eV", "methods_and_checks": ["Plane-wave PAW DFT on slabs in the DFT code, with no zero-point terms. A learned potential proposed the structures, r²SCAN+rVV10 converged them, and any other method is a single point on those. This sort of step hasn't been checked against measurements. Where 17 of our saddles' energies from the gas were set against experiments, mostly for small molecules on silicon and metals, r²SCAN+rVV10 was off by 0.38 eV on average (70% of their mean size), and too low in 16. On the same structures the error was 0.30 eV (55%) in rev-vdW-DF2, 0.28 eV (51%) in RPBE. RPBE has no dispersion term, so can put a state that dispersion binds, as it does a large adsorbed molecule, far too high. The methods' agreement is therefore also counted without it. A value “on a cluster” is a hybrid's on the slab, corrected to the named method on a cluster that is cut from it, and so isn't independent of that hybrid's."], "members": [{"member": "Ge, at neighbouring atoms of two dimers in one row (Ge–SiH₂Cl and Ge–H)", "note": "Its own record lists a doubt. Its largest rise ends at a product far above its lowest.", "r²SCAN+rVV10": 2.66, "HSE06-D3(BJ)": 2.63, "rev-vdW-DF2": 2.28, "RPBE": 2.49, "ωB97M-V on a cluster": 2.9}, {"member": "Si, at neighbouring atoms of two dimers in one row (Si–SiH₂Cl and Si–H)", "r²SCAN+rVV10": 2.87, "CCSD(T) on a cluster": 3.24, "HSE06-D3(BJ)": 2.92, "rev-vdW-DF2": 2.66, "RPBE": 2.76, "ωB97M-V": 3.2}], "agreement": {"margin": 0.03, "all methods but RPBE and ωB97M-V on a cluster and CCSD(T) on a cluster": {"on_each_member's_sign": {"agree": 2, "disagree": 0}, "on_each_pair's_order": {"agree": 1, "disagree": 0}}, "all methods": {"on_each_member's_sign": {"agree": 2, "disagree": 0}, "on_each_pair's_order": {"agree": 1, "disagree": 0}}, "HSE06-D3(BJ) against r²SCAN+rVV10": {"on_each_member's_sign": {"agree": 2, "disagree": 0}, "on_each_pair's_order": {"agree": 1, "disagree": 0}, "mean_difference": 0.01, "mean_absolute_difference_as_percent_of_the_mean_size": 1.4, "mean_absolute_difference_in_changes_between_members_as_percent_of_their_mean_size": 38.1}, "rev-vdW-DF2 against r²SCAN+rVV10": {"on_each_member's_sign": {"agree": 2, "disagree": 0}, "on_each_pair's_order": {"agree": 1, "disagree": 0}, "mean_difference": -0.295, "mean_absolute_difference_as_percent_of_the_mean_size": 10.7, "mean_absolute_difference_in_changes_between_members_as_percent_of_their_mean_size": 81.0}, "RPBE against r²SCAN+rVV10": {"on_each_member's_sign": {"agree": 2, "disagree": 0}, "on_each_pair's_order": {"agree": 1, "disagree": 0}, "mean_difference": -0.14, "mean_absolute_difference_as_percent_of_the_mean_size": 5.1, "mean_absolute_difference_in_changes_between_members_as_percent_of_their_mean_size": 28.6}}}, {"quantity": "the largest rise on the whole way from the reactants to the products, any desorption included, in eV", "methods_and_checks": ["Plane-wave PAW DFT on slabs in the DFT code, with no zero-point terms. A learned potential proposed the structures, r²SCAN+rVV10 converged them, and any other method is a single point on those. This sort of step hasn't been checked against measurements. Where 17 of our saddles' energies from the gas were set against experiments, mostly for small molecules on silicon and metals, r²SCAN+rVV10 was off by 0.38 eV on average (70% of their mean size), and too low in 16. On the same structures the error was 0.30 eV (55%) in rev-vdW-DF2, 0.28 eV (51%) in RPBE. RPBE has no dispersion term, so can put a state that dispersion binds, as it does a large adsorbed molecule, far too high. The methods' agreement is therefore also counted without it. A value “on a cluster” is a hybrid's on the slab, corrected to the named method on a cluster that is cut from it, and so isn't independent of that hybrid's."], "members": [{"member": "Ge, at neighbouring atoms of two dimers in one row (Ge–SiH₂Cl and Ge–H)", "note": "Its own record lists a doubt. Its largest rise ends at a product far above its lowest.", "r²SCAN+rVV10": 3.01, "HSE06-D3(BJ)": 2.99, "rev-vdW-DF2": 2.57, "RPBE": 2.49, "ωB97M-V on a cluster": 3.14}, {"member": "Si, at neighbouring atoms of two dimers in one row (Si–SiH₂Cl and Si–H)", "r²SCAN+rVV10": 2.87, "CCSD(T) on a cluster": 3.24, "HSE06-D3(BJ)": 2.92, "rev-vdW-DF2": 2.66, "RPBE": 2.76, "ωB97M-V": 3.2}], "agreement": {"margin": 0.03, "all methods but RPBE and ωB97M-V on a cluster and CCSD(T) on a cluster": {"on_each_member's_sign": {"agree": 2, "disagree": 0}, "on_each_pair's_order": {"agree": 0, "disagree": 1}}, "all methods": {"on_each_member's_sign": {"agree": 2, "disagree": 0}, "on_each_pair's_order": {"agree": 0, "disagree": 1}}, "HSE06-D3(BJ) against r²SCAN+rVV10": {"on_each_member's_sign": {"agree": 2, "disagree": 0}, "on_each_pair's_order": {"agree": 1, "disagree": 0}, "mean_difference": 0.015, "mean_absolute_difference_as_percent_of_the_mean_size": 1.2, "mean_absolute_difference_in_changes_between_members_as_percent_of_their_mean_size": 50.0}, "rev-vdW-DF2 against r²SCAN+rVV10": {"on_each_member's_sign": {"agree": 2, "disagree": 0}, "on_each_pair's_order": {"agree": 0, "disagree": 1}, "mean_difference": -0.325, "mean_absolute_difference_as_percent_of_the_mean_size": 11.1, "mean_absolute_difference_in_changes_between_members_as_percent_of_their_mean_size": 164.3}, "RPBE against r²SCAN+rVV10": {"on_each_member's_sign": {"agree": 2, "disagree": 0}, "on_each_pair's_order": {"agree": 0, "disagree": 1}, "mean_difference": -0.315, "mean_absolute_difference_as_percent_of_the_mean_size": 10.7, "mean_absolute_difference_in_changes_between_members_as_percent_of_their_mean_size": 292.9}}}, {"quantity": "the reaction energy, in eV", "methods_and_checks": ["Plane-wave PAW DFT on slabs in the DFT code, with no zero-point terms. A learned potential proposed the structures, r²SCAN+rVV10 converged them, and any other method is a single point on those. This sort of step hasn't been checked against measurements. Where 17 of our saddles' energies from the gas were set against experiments, mostly for small molecules on silicon and metals, r²SCAN+rVV10 was off by 0.38 eV on average (70% of their mean size), and too low in 16. On the same structures the error was 0.30 eV (55%) in rev-vdW-DF2, 0.28 eV (51%) in RPBE. RPBE has no dispersion term, so can put a state that dispersion binds, as it does a large adsorbed molecule, far too high. The methods' agreement is therefore also counted without it. A value “on a cluster” is a hybrid's on the slab, corrected to the named method on a cluster that is cut from it, and so isn't independent of that hybrid's."], "members": [{"member": "Ge, at neighbouring atoms of two dimers in one row (Ge–SiH₂Cl and Ge–H)", "note": "Its own record lists a doubt. Its largest rise ends at a product far above its lowest.", "r²SCAN+rVV10": 1.89, "HSE06-D3(BJ)": 1.89, "rev-vdW-DF2": 1.64, "RPBE": 1.44}, {"member": "Si, at neighbouring atoms of two dimers in one row (Si–SiH₂Cl and Si–H)", "r²SCAN+rVV10": 2.05, "CCSD(T) on a cluster": 2.12, "HSE06-D3(BJ)": 2.04, "rev-vdW-DF2": 1.91, "RPBE": 1.69, "ωB97M-V": 2.17}], "agreement": {"margin": 0.03, "all methods but RPBE and CCSD(T) on a cluster": {"on_each_member's_sign": {"agree": 2, "disagree": 0}, "on_each_pair's_order": {"agree": 1, "disagree": 0}}, "all methods": {"on_each_member's_sign": {"agree": 2, "disagree": 0}, "on_each_pair's_order": {"agree": 1, "disagree": 0}}, "HSE06-D3(BJ) against r²SCAN+rVV10": {"on_each_member's_sign": {"agree": 2, "disagree": 0}, "on_each_pair's_order": {"agree": 1, "disagree": 0}, "mean_difference": -0.005, "mean_absolute_difference_as_percent_of_the_mean_size": 0.3, "mean_absolute_difference_in_changes_between_members_as_percent_of_their_mean_size": 6.2}, "rev-vdW-DF2 against r²SCAN+rVV10": {"on_each_member's_sign": {"agree": 2, "disagree": 0}, "on_each_pair's_order": {"agree": 1, "disagree": 0}, "mean_difference": -0.195, "mean_absolute_difference_as_percent_of_the_mean_size": 9.9, "mean_absolute_difference_in_changes_between_members_as_percent_of_their_mean_size": 68.8}, "RPBE against r²SCAN+rVV10": {"on_each_member's_sign": {"agree": 2, "disagree": 0}, "on_each_pair's_order": {"agree": 1, "disagree": 0}, "mean_difference": -0.405, "mean_absolute_difference_as_percent_of_the_mean_size": 20.6, "mean_absolute_difference_in_changes_between_members_as_percent_of_their_mean_size": 56.3}}}]}